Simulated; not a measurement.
{"formula": "MgGa2O4", "space_group": "Imma", "property": "point defect", "of": {"defect": "N on O's site", "site": ["O", "8i", 0.2359, 0.25, 0.0003]}, "method": {"name": "HSE06 supercell at one k-point, with the atoms held where r²SCAN left them after a search in PBEsol, and corrected for its size", "program": "VASP 6.6.1, with our DFT code for the band gap and the permittivities, and pydefect 0.10.1 for the correction"}, "notes": ["Charges from +1 to −1 were calculated, in a supercell of 84 atoms whose images lie 10.1 Å apart. There, at one mean-value k-point, away from Γ, VASP relaxed eleven defect structures with PBEsol, and then, with r²SCAN, the best at each charge that the defect held. A relaxation stops, often at its first step in the second functional, once it is predicted to gain under 4 meV more in the first or 8 meV in the second, and that gain is counted. One that runs out of steps may have up to 50 meV left. The size correction (after Kumagai and Oba) uses a static permittivity of 9.1 to 10.5 by axis. Of two sites it is on the one that is lowest at a charge of −1, by 0.61 eV in PBEsol. Its other charges were started only there, and on another site its levels may differ.", "Each charge's spin was chosen at a k-point that splits degenerate levels, and in PBEsol unless another came close there, so a higher one may be the true one. Only the nearest neighbours are listed, so longer bonds may be left out.", "The remaining notes are on the crystal's structure and ground state.", "The gap in r²SCAN is typically 20 to 30% too narrow, by our tests."], "caution": "Some of these results are doubtful; see the notes after them.", "structure": {"cell": {"a": 5.814, "b": 5.898, "c": 8.241}, "sites": [["Mg", "4c", 0.25, 0.25, 0.25], ["Ga", "4a", 0, 0, 0], ["Ga", "4e", 0, 0.25, 0.6347], ["O", "8h", 0, 0.009, 0.2375], ["O", "8i", 0.2359, 0.25, 0.0003]], "relaxed_in": "r²SCAN", "starting_structure": "a calculated one from the Materials Project"}, "values": {"host_band_gap_eV": 4.55, "stable_charges": [1, 0, -1], "transition_levels": [{"charges": "+1/0", "above_valence_band_eV": 1.19, "below_conduction_band_eV": 3.36}, {"charges": "0/-1", "above_valence_band_eV": 2.41, "below_conduction_band_eV": 2.14}]}, "ground_state": {"method": "r²SCAN", "program": "our DFT code", "energy_above_hull_meV_per_atom": 6, "magnetic_order": "none"}, "notes_on_the_results": {"notes": ["VASP then ran HSE06 on three of the defect's structures and on the perfect cell, with the atoms held. Those are the states that were stable in r²SCAN or might become so, and the hybrid hasn't tested any other charge. The valence-band top is the perfect cell's highest level, moved by r²SCAN's step from its k-point to the true top, and the gap of 4.5 eV is HSE06's by our DFT code.", "As the Fermi level rises through the gap, the defect's charge goes from +1 to 0, then −1. (+1/0) lies 1.19 eV above the valence-band top and 3.36 eV below the conduction-band bottom. (0/−1) lies 2.41 eV above the valence-band top and 2.14 eV below the conduction-band bottom.", "Counting from the valence-band top, the study from r²SCAN's energies, in the same gap, has (+1/0) at 1.27 eV; (0/−1) at 2.52 eV.", "At a charge of −1, it has 3 Ga at 1.85 to 1.92 Å and 1 Mg at 2.04 Å, where O had 3 Ga at 1.90 to 2.01 Å and 1 Mg at 2.06 Å. At a charge of 0, with one unpaired electron and 77% of the atoms' spin on one N, it has 3 Ga at 1.91 to 2.01 Å and 1 Mg at 2.21 Å, where O had 3 Ga at 1.90 to 2.01 Å and 1 Mg at 2.06 Å. At a charge of +1, with two unpaired electrons and 74% of the atoms' spin on one N, it has 3 Ga at 1.96 to 2.19 Å and 1 Mg at 2.30 Å, where O had 3 Ga at 1.90 to 2.01 Å and 1 Mg at 2.06 Å.", "HSE06 often makes so wide a gap too narrow, by a few tenths of an eV or, in the widest, by over 2 eV, so levels may lie further from one edge or both than is given, and one just inside the true gap may be missed.", "The remaining notes are on the crystal's structure and ground state.", "The crystal lies 6 meV per atom above another structure of this formula, one from OQMD in space group P4_122."], "on_the_method": {"known_error": "Only two deep acceptors' levels were checked, which were 0.06 and 0.13 eV deeper than measured."}}, "run_times": {"this_property": ["Our DFT code, r²SCAN single point (14 atoms, 4×4×4 k-mesh): 5 s on 4 vCPUs (Intel Xeon 6975P-C).", "Our DFT code, HSE06 single point with band energies (14 atoms, 48 k-points, bands at 1 k-point): 23 s on 16 vCPUs (AMD EPYC).", "Our DFT code, r²SCAN single point with band energies (14 atoms, 5×5×5 k-mesh, bands at 4 k-points): 8 s on 4 vCPUs (AMD EPYC).", "Our DFT code, r²SCAN DFPT Γ-point phonons, permittivity and Born charges with their ground state (14 atoms, 4×4×4 k-mesh, further k-points of its own for the field's response): 25 s on 16 vCPUs (AMD EPYC).", "pydefect, finite-size charge corrections, 12 runs: 2 to 3 s each on 4 vCPUs (AMD EPYC), summing to 27 s.", "Its runs, timed or not, include those on the perfect crystal, and the semilocal search for the defect's structures."]}}